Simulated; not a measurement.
{"formula": "RbNa2BN2", "space_group": "I4/mmm", "property": "effective masses", "method": {"name": "r²SCAN without spin–orbit coupling or phonons, as the bare bands' conductivity masses, averaged over each edge's carriers at 300 K", "program": "The DFT code and BoltzTraP2 26.3.1", "known_error": "In our tests against HSE06 with spin–orbit coupling, r²SCAN's mean masses were 8% off for the electrons of 12 semiconductors and 13% off for the holes of nine, which were mostly too light."}, "notes": ["A carrier's mass is the harmonic mean over directions.", "The distance to the next band is the least at one k-point, among the states within 0.1 eV of the edge.", "Coordinates of k are in the reciprocal axes of the conventional cell.", "The remaining notes are on the crystal's structure and ground state.", "The gap in r²SCAN is typically 20 to 30% too narrow, by our tests."], "caution": "Some of these results are doubtful; see the notes after them.", "values": {"electron_mass_mₑ": 0.41, "electron_masses_by_direction_mₑ": {"in the ab plane": 0.36, "along c": 0.56}, "electron_density_of_states_mass_mₑ": 0.41, "effective_density_of_conduction_states_at_300_K_per_cm3": 6.7e+18, "conduction_bottom_at": "Γ", "distance_to_the_next_conduction_band_eV": 1.65, "hole_mass_mₑ": 2.7, "hole_masses_by_direction_mₑ": {"in the ab plane": 3.6, "along c": 1.8}, "hole_density_of_states_mass_mₑ": 8.2, "effective_density_of_valence_states_at_300_K_per_cm3": 5.9e+20, "valence_top_at": "near k = (0.17, 0, 1)", "distance_to_the_next_valence_band_eV": 0.0}, "structure": {"cell": {"a": 4.344, "c": 10.003}, "sites": [["Rb", "2a", 0, 0, 0], ["Na", "4d", 0, 0.5, 0.25], ["B", "2b", 0, 0, 0.5], ["N", "4e", 0, 0, 0.3655]], "relaxed_in": "r²SCAN", "starting_structure": "a calculated one, made by putting other elements into a structure from the Materials Project or the Crystallography Open Database and relaxing it with the learned potential PET-OMat"}, "ground_state": {"method": "r²SCAN", "program": "dft", "energy_above_hull_meV_per_atom": 0, "magnetic_order": "none"}, "notes_on_the_results": {"notes": ["HSE06 puts the valence top at zone-boundary point k = (0, 0, 1), so the holes' masses may differ from these."]}, "run_times": {"this_property": ["r²SCAN single point with band energies, 7 runs (6 atoms, 128 k-points): from 4 s (bands at 1 k-point) to 14 s (bands at 320 k-points) on 4 vCPUs (Intel Xeon), summing to 57 s.", "BoltzTraP2, band interpolation and Boltzmann transport (6 atoms, 3 bands, 536 irreducible k-points): 26 s on 4 vCPUs (Intel Xeon).", "Together these used 5.5 vCPU-minutes."]}}